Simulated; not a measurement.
{"formula": "Ag2BeSiSe4", "space_group": "I-4", "property": "surface energy and band edges", "of": {"face": "(1 1 0)", "termination": "half a plane of AgBe, with Se at 0.22 Å beneath it as cut"}, "method": {"name": "r²SCAN on a slab, with HSE06 for the band edges that are marked so", "program": "dft", "known_error": "In our tests on ten faces, ionisation energies were on average 0.4 eV off in HSE06 and 0.8 in r²SCAN, and up to 1.1 and 1.7 too low (MgO), and seven faces' affinities 0.3 and 0.4 eV off on average, and up to 0.9 and 1.2; the surface energy is untested."}, "notes": ["The cut leaves half of one plane on each side, and a face that ends in a whole plane can have very different values.", "The cut breaks 9.3 Ag–Se (2.65 to 2.67 Å) and 4.7 Be–Se (2.24 Å) bonds per nm², for the two new faces together.", "The slab is bare and stoichiometric. A learned potential (PET-OMat) chose its cut and starting positions, from which r²SCAN relaxed it, with its middle held. A reconstruction may have been missed.", "The remaining notes are on the crystal's structure and ground state.", "r²SCAN puts Cu's and Ag's filled d levels too high, so such a compound's gap is typically 0.6 to 1.1 eV too narrow, and can close."], "caution": "Some of these results are doubtful; see the notes after them.", "values": {"surface_energy_J_per_m2": 0.54, "ionisation_energy_eV": 5.77, "electron_affinity_eV": 3.87, "ionisation_energy_hse06_eV": 6.13, "electron_affinity_hse06_eV": 3.68, "gap_at_face_eV": 1.89, "tensile_surface_stress_averaged_over_directions_N_per_m": -0.1, "outer_atoms_move_out_from_slab_middle_A": {"Ag": -0.71, "Be": -1.25}}, "structure": {"cell": {"a": 5.907, "c": 10.243}, "sites": [["Ag", "2a", 0, 0, 0], ["Ag", "2c", 0, 0.5, 0.25], ["Be", "2b", 0, 0, 0.5], ["Si", "2d", 0, 0.5, 0.75], ["Se", "8g", 0.1946, 0.2484, 0.6219]], "relaxed_in": "r²SCAN", "starting_structure": "a calculated one from the Alexandria database", "slab": {"atoms": 80, "thickness_A": 20.9, "surface_cell": {"a": 8.35, "b": 10.24, "gamma": 90.0}}}, "ground_state": {"method": "r²SCAN", "program": "dft", "energy_above_hull_meV_per_atom": 17, "magnetic_order": "none"}, "notes_on_the_results": {"notes": ["Relaxing forms new Ag–Ag bonds of 2.93 Å.", "It moves Be atoms by up to 1.4 Å, so the values are of a face that has rearranged, and may no longer end as it was cut.", "Another cut of this face, which the learned potential puts about as low or lower, wasn't calculated to the end or failed a check."]}, "run_times": {"this_property": ["The learned potential PET-OMat, first guess at the structure, which DFT may not use (8 atoms): 16 s on 4 vCPUs (AMD EPYC).", "The learned potential PET-OMat, screening and relaxations of candidate slabs, 4 runs (at most 128 atoms): from 64 s (1 face) to 10 min (14 faces) on 16 vCPUs (AMD EPYC), summing to 15 min.", "r²SCAN single point, 24 runs: from 27 s (48 atoms, 6 k-points, cell with vacuum) to 5.7 min (96 atoms, 30 k-points, cell with vacuum) on 16 vCPUs (AMD EPYC), summing to 39 min.", "r²SCAN single point, 7 runs: from 16 s (8 atoms, 96 k-points) to 29 s (16 atoms, 36 k-points) on 4 vCPUs (AMD EPYC), summing to 2.5 min.", "r²SCAN relaxation in a fixed cell, 4 runs (cell with vacuum): from 67 s (48 atoms, 6 k-points, 7 steps) to 2.0 min (80 atoms, 4 k-points, 9 steps) on 16 vCPUs (AMD EPYC), summing to 6.3 min.", "r²SCAN single point with band energies, 2 runs (cell with vacuum): 3.3 min (80 atoms, 6 k-points, bands at 14 k-points) and 4.3 min (64 atoms, 8 k-points, bands at 22 k-points) on 16 vCPUs (AMD EPYC).", "r²SCAN single point with band energies (8 atoms, 4×4×4 k-mesh, bands at 1 k-point): 10 s on 4 vCPUs (AMD EPYC).", "HSE06 single point with band energies (8 atoms, 4×4×4 k-mesh, bands at 2 k-points): 20 s on 16 vCPUs (AMD EPYC).", "HSE06 single point, 2 runs (48 atoms, cell with vacuum): 59 min (4 k-points) and 65 min (6 k-points) on 16 vCPUs (AMD EPYC).", "Together these used 51 vCPU-hours.", "These runs were for 7 cuts of its faces together."]}}